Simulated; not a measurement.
{"formula": "Y3PtGa3", "space_group": "C2/m", "property": "relaxed structure and formation energy", "method": {"name": "r²SCAN", "program": "dft", "known_error": "On alloys and other crystals with few anions or none in our tests, it missed measured formation enthalpies by 0.05 eV per atom and volumes by 1.5% on average. Its competing phases and elements may have used any of our builds. Put on one zero, their energies agreed within 0.13 meV per atom in nine of ten, but about one magnetic run in fifty ended in another state."}, "notes": ["A learned potential took the relaxation's first steps, and DFT finished it. No distortion of lower symmetry was looked for, except any that an order of spins or orbitals brings, so the crystal may be unstable against one.", "The values with spin–orbit coupling rest on a further run, with no atom moved. All the others leave it out.", "The hull is built from a list of measured and predicted phases of these elements, in the same method. Most of those were relaxed by a learned potential and then loosely by DFT, which in a few left the potential's cell as it was.", "In our tests the cohesive energies of 22 transition metals missed by 0.4 eV per atom on average, and a compound carries its elements' errors in proportion.", "The states at the Fermi level are averaged over about 0.1 eV.", "A label such as Y1 counts that element's sites, in the structure's order.", "The formation energy is relative to hcp Y (ferromagnetic in r²SCAN, unlike the real metal; the moments lower that metal by about 40 meV per Y atom), fcc Pt and α-Ga.", "Our list of phases has no other structure of this formula, so none was compared."], "structure": {"cell": {"a": 10.664, "b": 4.321, "c": 14.245, "beta": 109.63}, "sites": [["Y", "4i", 0.0332, 0, 0.382], ["Y", "4i", 0.1049, 0, 0.9241], ["Y", "4i", 0.2393, 0, 0.2338], ["Pt", "4i", 0.2518, 0, 0.613], ["Ga", "4i", 0.3611, 0, 0.4628], ["Ga", "4i", 0.3915, 0, 0.9243], ["Ga", "4i", 0.4711, 0, 0.7705]], "relaxed_in": "r²SCAN", "before_relaxation": {"source": "a calculated one from the Alexandria database", "space_group": "C2/m", "cell": {"a": 10.725, "b": 4.339, "c": 14.294, "beta": 109.66}, "sites": [["Y", "4i", 0.0301, 0, 0.3807], ["Y", "4i", 0.1061, 0, 0.9246], ["Y", "4i", 0.2389, 0, 0.2334], ["Pt", "4i", 0.2528, 0, 0.6137], ["Ga", "4i", 0.3612, 0, 0.4635], ["Ga", "4i", 0.3907, 0, 0.9243], ["Ga", "4i", 0.4732, 0, 0.7707]]}}, "values": {"formation_energy_eV_per_atom": -0.939, "energy_above_hull_meV_per_atom": 14, "cohesive_energy_eV_per_atom": 4.73, "band_gap_eV": 0.0, "states_at_fermi_level_per_eV_per_atom": 0.47, "unenhanced_sommerfeld_coefficient_mJ_per_K2_per_mol_of_atoms": 1.1, "density_g_per_cm3": 7.21, "volume_Å3_per_atom": 22.08, "magnetic_order": "none", "formation_energy_with_spin_orbit_eV_per_atom": -0.936, "band_gap_with_spin_orbit_eV": 0.0, "states_at_fermi_level_with_spin_orbit_per_eV_per_atom": 0.47, "dimensions_of_bonding": 3, "is_polar": false, "nearest_neighbours_Å": {"Pt–Ga": 2.53, "Ga–Ga": 2.58, "Y–Ga": 3.02, "Y–Pt": 3.05}, "neighbours": {"Y1": "7 Ga at 3.02 to 3.29 Å, 4 Pt (1 at 3.06, 2 at 3.13 and 1 at 3.33 Å) and 4 Y (1 at 3.52, 1 at 3.66 and 2 at 3.81 Å)", "Y2": "7 Ga (3 at 3.05, 2 at 3.06 and 2 at 3.14 Å) and 6 Y (2 at 3.60, 2 at 3.80 and 2 at 3.87 Å)", "Y3": "2 Pt at 3.05 Å, 6 Ga at 3.08 to 3.11 Å and 6 Y at 3.52 to 3.87 Å", "Pt": "4 Ga (2 at 2.53, 1 at 2.64 and 1 at 2.76 Å) and 6 Y at 3.05 to 3.33 Å", "Ga1": "3 Pt (2 at 2.53 and 1 at 2.76 Å), 1 Ga at 2.79 Å and 6 Y at 3.02 to 3.29 Å", "Ga2": "2 Ga at 2.58 and 2.60 Å (104° apart) and 7 Y (3 at 3.05, 2 at 3.09 and 2 at 3.14 Å)", "Ga3": "1 Ga at 2.60 Å, 1 Pt at 2.64 Å (Ga–Ga–Pt 106°) and 7 Y at 3.05 to 3.11 Å"}, "shortest_distances_of_other_pairs_Å": {"Pt–Pt": 3.87}, "lowest_mixture_of_other_formulas": [{"formula": "YGa", "space_group": "Cmcm", "share_of_atoms": 0.571, "formation_energy_eV_per_atom": -0.764, "structure_is_from": "the Materials Project"}, {"formula": "YPtGa", "space_group": "Pnma", "share_of_atoms": 0.429, "formation_energy_eV_per_atom": -1.203, "structure_is_from": "the Materials Project"}], "energy_above_that_mixture_meV_per_atom": 14}, "notes_on_the_results": {"notes": ["The relaxed crystal is itself among the listed phases, one from Alexandria.", "No lower state came from starting with parallel or opposed spins."]}, "run_times": {"relaxation_and_ground_state": ["The learned potential PET-MAD, first guess at the structure, which DFT may not use (14 atoms): 10 s on 4 vCPUs (AMD EPYC).", "r²SCAN single point, 2 runs (14 atoms): 17 s (120 k-points, light settings) and 40 s (36 k-points, spin-polarised) on 4 vCPUs (AMD EPYC).", "r²SCAN single point, 10 runs (14 atoms): from 15 s to 22 s (both of those: 120 k-points, spin-polarised, light settings) on 16 vCPUs (AMD EPYC), summing to 2.9 min.", "r²SCAN relaxation (14 atoms, 144 k-points, 7 steps): 21 s on 16 vCPUs (AMD EPYC).", "r²SCAN single point with band energies (14 atoms, 144 k-points, bands at 236 k-points): 25 s on 16 vCPUs (AMD EPYC).", "r²SCAN single point with density of states (14 atoms, 98 k-points, 784-point k-mesh for the density of states): 16 s on 16 vCPUs (AMD EPYC).", "r²SCAN+SOC single point with density of states (14 atoms, 98 k-points, 784-point k-mesh for the density of states): 71 s on 16 vCPUs (AMD EPYC).", "Together these used 87 vCPU-minutes."]}}